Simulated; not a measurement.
{"material": "monolayer WSSe (S side down) on TiN(110)", "family": "contacts to monolayer semiconductors", "design": {"channel": "S-down-WSSe", "contact": "TiN", "face": "(110)"}, "system": "monolayer WSSe (S side down) on TiN(110)", "channel": "WSSe (S side down)", "contact": "TiN", "contact_structure": "rock salt", "contact_face": "(110)", "method": "One unstrained sheet on a slab of the contact, relaxed in r²SCAN+rVV10 by our DFT code, with 0.1 eV of Gaussian smearing, from a structure that the learned potential PET-MAD had chosen and relaxed. The free sheet's HSE06 band edges, with spin–orbit shifts from r²SCAN in VASP, are placed by the electrostatic potential at the sheet's innermost atoms. The values are the cells' weighted mean.", "check_against_measurements": {"summary": "Against published spectra of 18 monolayers on clean conductors (such as those of Bruix et al.), hole barriers were 0.20 eV off (root mean square, and 0.64 at worst), and the change from one channel to another 0.13 eV off, while three monolayer transistors' electron barriers (Xing et al. and Liu et al.) were 0.16 to 0.63 eV under the calculated ones. The change from one contact to another is much less sure: in those spectra it was 0.23 eV off, no better than predicting no change (0.20), and in devices, mostly of thicker flakes that were calculated as one sheet, it was 0.34 eV off against 0.42, a gain that rests on one laboratory's series, with only 5 of 14 large calculated changes measured at half their size or more. One more measured contact gave no result, as its relaxation didn't settle. A later comparison, with one spectrum each of MoSSe, WSSe, PtTe₂, phosphorene, arsenene and PbI₂ (such as that of Sakano et al.), was worse: their hole barriers were 0.38 eV off (0.73 for phosphorene), and a change of channel 0.41 eV, against 0.73 for predicting none. Beyond those, only the dichalcogenides of Mo and W, PtSe₂, InSe and GaSe were compared. The other properties, the metallic compounds and most of the other contacts weren't.", "properties": {"electron barrier": {"bar": "missed, with an error of 0.23 eV in a change of contact in spectra, against 0.20 for predicting no change, though it met the bar in devices and, over all the spectra, for a change of channel", "least_change_taken_as_resolved": "0.45 eV"}, "hole barrier": {"bar": "missed, with an error of 0.23 eV in a change of contact in spectra, against 0.20 for predicting no change, though it met the bar in devices and, over all the spectra, for a change of channel", "least_change_taken_as_resolved": "0.45 eV"}}, "failed": {"a barrier's change between two contacts, against spectra": "an error in a change of 0.23 eV, against a bar of 0.40 and 0.20 for predicting no change, though it beat that against devices"}}, "limits": "This is an ideal, clean and static contact to an undoped sheet, unlike a metal that is evaporated straight onto one. The free sheet's edges are moved rigidly, which leaves out the contact's screening of the gap and the mixing of their states. Barriers read from transistors can be far lower. Only pure Fe, Co and Ni have spin, and no charge density wave is looked for, though a contact's free top layer can relax into one. The sheet can shift one thin slab's work function by up to about 0.3 eV.", "notes": ["its edges are moved with the potential at its middle, so once carriers enter a band that lies on one side, the barriers can be off by about 0.3 eV"], "caution": "Some of these results are doubtful; see the notes after them.", "definitions": "The electron barrier is the sheet's conduction edge less the Fermi level, and the hole barrier the Fermi level less its valence edge. The spacing is between the two facing planes of atoms. The work of separation parts the two without letting either relax.", "free_sheet": {"structure": "Janus 2H", "lattice_A": [3.233, 3.233], "ionisation_energy_eV": 5.964, "electron_affinity_eV": 4.034}, "values": {"electron_barrier_eV": 0.277, "hole_barrier_eV": 1.653, "work_function_of_slab_underside_eV": 3.065, "vacuum_level_change_on_adding_sheet_eV": 0.581, "rigid_work_of_separation_J_per_m2": 1.15, "spacing_between_outer_planes_A": 2.534}, "cells": [{"contact_thickness": "6 planes", "contact_strains": [0.0255, -0.0383], "area_A2": 99.57, "weight": 0.5, "values": {"electron_barrier_eV": 0.267, "hole_barrier_eV": 1.663, "work_function_of_slab_underside_eV": 3.014, "vacuum_level_change_on_adding_sheet_eV": 0.621, "rigid_work_of_separation_J_per_m2": 1.138, "spacing_between_outer_planes_A": 2.54}, "largest_force_eV_per_A": 0.036, "structure_from_learned_potential": {"cell_A": [[-1.616, 8.4, 0.0], [-11.315, -2.8, 0.0], [0.0, 0.0, 27.272]], "symbols": ["W", "S", "Se", "W", "S", "Se", "W", "S", "Se", "W", "S", "Se", "W", "S", "Se", "W", "S", "Se", "W", "S", "Se", "W", "S", "Se", "W", "S", "Se", "W", "S", "Se", "W", "S", "Se", "Ti", "Ti", "Ti", "Ti", "Ti", "Ti", "Ti", "Ti", "N", "N", "N", "N", "N", "N", "N", "N", "Ti", "Ti", "Ti", "Ti", "Ti", "Ti", "Ti", "Ti", "N", "N", "N", "N", "N", "N", "N", "N", "Ti", "Ti", "Ti", "Ti", "Ti", "Ti", "Ti", "Ti", "N", "N", "N", "N", "N", "N", "N", "N", "Ti", "Ti", "Ti", "Ti", "Ti", "Ti", "Ti", "Ti", "N", "N", "N", "N", "N", "N", "N", "N", "Ti", "Ti", "Ti", "Ti", "Ti", "Ti", "Ti", "Ti", "N", "N", "N", "N", "N", "N", "N", "N", "Ti", "Ti", "Ti", "Ti", "Ti", "Ti", "Ti", "Ti", "N", "N", "N", "N", "N", "N", "N", "N"], "positions_A": [[-14.812, 3.91, 18.554], [-14.798, 5.721, 16.951], [-14.782, 5.803, 20.209], [-16.404, 6.719, 18.509], [-16.42, 8.631, 16.995], [-16.431, 8.575, 20.237], [-11.564, 3.916, 18.501], [-11.564, 5.787, 16.918], [-11.591, 5.782, 20.2], [-13.185, 6.733, 18.483], [-13.174, 8.667, 17.038], [-13.188, 8.557, 20.253], [-14.804, 9.526, 18.573], [-14.82, 11.353, 17.052], [-14.784, 11.403, 20.245], [-8.344, 3.931, 18.504], [-8.349, 5.844, 16.991], [-8.365, 5.77, 20.25], [-9.958, 6.726, 18.545], [-9.93, 8.609, 17.083], [-9.935, 8.576, 20.272], [-11.56, 9.519, 18.589], [-11.557, 11.31, 16.994], [-11.565, 11.415, 20.236], [-5.116, 3.938, 18.541], [-5.145, 5.822, 17.058], [-5.107, 5.784, 20.27], [-6.733, 6.724, 18.588], [-6.709, 8.546, 17.046], [-6.684, 8.604, 20.262], [-8.312, 9.514, 18.567], [-8.329, 11.359, 16.981], [-8.348, 11.403, 20.232], [-0.791, 4.168, 14.435], [0.018, 0.034, 14.422], [-3.616, 3.456, 14.39], [-2.81, -0.642, 14.404], [-6.485, 2.818, 14.384], [-5.661, -1.458, 14.42], [-9.331, 2.154, 14.415], [-8.492, -2.164, 14.438], [-8.916, 0.005, 14.383], [-9.699, 4.238, 14.41], [-0.407, 2.046, 14.396], [-1.199, 6.323, 14.403], [-3.238, 1.38, 14.406], [-4.012, 5.568, 14.421], [-6.09, 0.735, 14.412], [-6.859, 4.896, 14.414], [-11.123, 3.844, 13.066], [-10.301, -0.347, 13.076], [-2.612, 5.939, 13.097], [-1.818, 1.742, 13.055], [-5.43, 5.256, 13.09], [-4.671, 1.033, 13.083], [-8.28, 4.559, 13.058], [-7.495, 0.349, 13.101], [-7.89, 2.453, 13.041], [-8.686, 6.65, 13.044], [-10.714, 1.748, 13.043], [-11.513, 5.947, 13.024], [-2.212, 3.839, 13.046], [-3.028, 8.044, 13.033], [-5.048, 3.143, 13.044], [-5.858, 7.345, 13.056], [-8.487, -2.1, 11.51], [-9.295, 2.1, 11.51], [0.0, 0.0, 11.51], [-0.808, 4.2, 11.51], [-2.829, -0.7, 11.51], [-3.637, 3.5, 11.51], [-5.658, -1.4, 11.51], [-6.466, 2.8, 11.51], [-6.87, 4.9, 11.481], [-6.062, 0.7, 11.481], [-9.699, 4.2, 11.481], [-8.891, 0.0, 11.481], [-1.212, 6.3, 11.481], [-0.404, 2.1, 11.481], [-4.041, 5.6, 11.481], [-3.233, 1.4, 11.481], [-7.476, 0.35, 9.959], [-8.284, 4.55, 9.959], [-10.305, -0.35, 9.959], [-11.113, 3.85, 9.959], [-1.819, 1.75, 9.959], [-2.627, 5.95, 9.959], [-4.647, 1.05, 9.959], [-5.456, 5.25, 9.959], [-4.243, -1.05, 9.996], [-5.052, 3.15, 9.996], [-7.072, -1.75, 9.996], [-7.88, 2.45, 9.996], [-9.901, -2.45, 9.996], [-10.709, 1.75, 9.996], [-1.414, -0.35, 9.996], [-2.223, 3.85, 9.996], [-6.466, 2.8, 8.404], [-7.274, 7.0, 8.404], [-9.295, 2.1, 8.404], [-10.103, 6.3, 8.404], [-0.808, 4.2, 8.404], [-1.616, 8.4, 8.404], [-3.637, 3.5, 8.404], [-4.445, 7.7, 8.404], [-3.233, 1.4, 8.46], [-4.041, 5.6, 8.46], [-6.062, 0.7, 8.46], [-6.87, 4.9, 8.46], [-8.891, 0.0, 8.46], [-9.699, 4.2, 8.46], [-0.404, 2.1, 8.46], [-1.212, 6.3, 8.46], [-5.456, 5.25, 7.146], [-4.647, 1.05, 7.146], [-8.284, 4.55, 7.146], [-7.476, 0.35, 7.146], [-11.113, 3.85, 7.146], [-10.305, -0.35, 7.146], [-2.627, 5.95, 7.146], [-1.819, 1.75, 7.146], [-2.223, 3.85, 7.0], [-3.031, 8.05, 7.0], [-5.052, 3.15, 7.0], [-5.86, 7.35, 7.0], [-7.88, 2.45, 7.0], [-8.689, 6.65, 7.0], [-10.709, 1.75, 7.0], [-11.518, 5.95, 7.0]]}, "structure_after_dft": {"cell_A": [[-1.616, 8.4, 0.0], [-11.315, -2.8, 0.0], [0.0, 0.0, 27.272]], "symbols": ["W", "S", "Se", "W", "S", "Se", "W", "S", "Se", "W", "S", "Se", "W", "S", "Se", "W", "S", "Se", "W", "S", "Se", "W", "S", "Se", "W", "S", "Se", "W", "S", "Se", "W", "S", "Se", "Ti", "Ti", "Ti", "Ti", "Ti", "Ti", "Ti", "Ti", "N", "N", "N", "N", "N", "N", "N", "N", "Ti", "Ti", "Ti", "Ti", "Ti", "Ti", "Ti", "Ti", "N", "N", "N", "N", "N", "N", "N", "N", "Ti", "Ti", "Ti", "Ti", "Ti", "Ti", "Ti", "Ti", "N", "N", "N", "N", "N", "N", "N", "N", "Ti", "Ti", "Ti", "Ti", "Ti", "Ti", "Ti", "Ti", "N", "N", "N", "N", "N", "N", "N", "N", "Ti", "Ti", "Ti", "Ti", "Ti", "Ti", "Ti", "Ti", "N", "N", "N", "N", "N", "N", "N", "N", "Ti", "Ti", "Ti", "Ti", "Ti", "Ti", "Ti", "Ti", "N", "N", "N", "N", "N", "N", "N", "N"], "positions_A": [[-14.834, 3.906, 18.526], [-14.852, 5.72, 16.905], [-14.788, 5.814, 20.164], [-16.431, 6.722, 18.49], [-16.442, 8.636, 16.977], [-16.448, 8.59, 20.218], [-11.582, 3.896, 18.439], [-11.606, 5.785, 16.858], [-11.611, 5.796, 20.102], [-13.222, 6.781, 18.42], [-13.205, 8.705, 16.961], [-13.196, 8.567, 20.228], [-14.81, 9.532, 18.552], [-14.859, 11.349, 17.006], [-14.789, 11.415, 20.218], [-8.356, 3.971, 18.454], [-8.35, 5.87, 16.9], [-8.393, 5.798, 20.203], [-9.955, 6.752, 18.469], [-9.926, 8.647, 17.023], [-9.948, 8.572, 20.236], [-11.576, 9.505, 18.54], [-11.553, 11.3, 16.942], [-11.577, 11.416, 20.169], [-5.123, 3.966, 18.527], [-5.154, 5.83, 17.011], [-5.126, 5.808, 20.261], [-6.746, 6.736, 18.548], [-6.714, 8.566, 16.992], [-6.7, 8.601, 20.245], [-8.32, 9.513, 18.541], [-8.33, 11.363, 16.967], [-8.38, 11.42, 20.188], [-0.787, 4.171, 14.435], [0.026, 0.003, 14.413], [-3.627, 3.482, 14.422], [-2.821, -0.633, 14.42], [-6.491, 2.843, 14.42], [-5.659, -1.473, 14.44], [-9.341, 2.231, 14.442], [-8.476, -2.165, 14.429], [-8.904, -0.046, 14.392], [-9.698, 4.24, 14.425], [-0.4, 2.042, 14.392], [-1.195, 6.329, 14.404], [-3.238, 1.372, 14.409], [-4.015, 5.579, 14.421], [-6.091, 0.722, 14.402], [-6.861, 4.91, 14.435], [-11.123, 3.841, 13.05], [-10.292, -0.337, 13.099], [-2.614, 5.934, 13.112], [-1.817, 1.756, 13.078], [-5.429, 5.252, 13.1], [-4.68, 1.045, 13.108], [-8.276, 4.554, 13.049], [-7.503, 0.362, 13.134], [-7.891, 2.45, 13.05], [-8.681, 6.656, 13.046], [-10.715, 1.747, 13.052], [-11.511, 5.951, 13.031], [-2.215, 3.844, 13.054], [-3.029, 8.049, 13.042], [-5.052, 3.147, 13.051], [-5.859, 7.354, 13.057], [-8.487, -2.1, 11.539], [-9.295, 2.1, 11.539], [0.0, 0.0, 11.539], [-0.808, 4.2, 11.539], [-2.829, -0.7, 11.539], [-3.637, 3.5, 11.539], [-5.658, -1.4, 11.539], [-6.466, 2.8, 11.539], [-6.87, 4.9, 11.498], [-6.062, 0.7, 11.498], [-9.699, 4.2, 11.498], [-8.891, 0.0, 11.498], [-1.212, 6.3, 11.498], [-0.404, 2.1, 11.498], [-4.041, 5.6, 11.498], [-3.233, 1.4, 11.498], [-7.476, 0.35, 9.992], [-8.284, 4.55, 9.992], [-10.305, -0.35, 9.992], [-11.113, 3.85, 9.992], [-1.819, 1.75, 9.992], [-2.627, 5.95, 9.992], [-4.647, 1.05, 9.992], [-5.456, 5.25, 9.992], [-4.243, -1.05, 10.013], [-5.052, 3.15, 10.013], [-7.072, -1.75, 10.013], [-7.88, 2.45, 10.013], [-9.901, -2.45, 10.013], [-10.709, 1.75, 10.013], [-1.414, -0.35, 10.013], [-2.223, 3.85, 10.013], [-6.466, 2.8, 8.418], [-7.274, 7.0, 8.418], [-9.295, 2.1, 8.418], [-10.103, 6.3, 8.418], [-0.808, 4.2, 8.418], [-1.616, 8.4, 8.418], [-3.637, 3.5, 8.418], [-4.445, 7.7, 8.418], [-3.233, 1.4, 8.49], [-4.041, 5.6, 8.49], [-6.062, 0.7, 8.49], [-6.87, 4.9, 8.49], [-8.891, 0.0, 8.49], [-9.699, 4.2, 8.49], [-0.404, 2.1, 8.49], [-1.212, 6.3, 8.49], [-5.456, 5.25, 7.159], [-4.647, 1.05, 7.159], [-8.284, 4.55, 7.159], [-7.476, 0.35, 7.159], [-11.113, 3.85, 7.159], [-10.305, -0.35, 7.159], [-2.627, 5.95, 7.159], [-1.819, 1.75, 7.159], [-2.223, 3.85, 7.038], [-3.031, 8.05, 7.038], [-5.052, 3.15, 7.038], [-5.86, 7.35, 7.038], [-7.88, 2.45, 7.038], [-8.689, 6.65, 7.038], [-10.709, 1.75, 7.038], [-11.518, 5.95, 7.038]]}}, {"contact_thickness": "7 planes", "contact_strains": [0.0255, -0.0383], "area_A2": 99.57, "weight": 0.5, "values": {"electron_barrier_eV": 0.286, "hole_barrier_eV": 1.644, "work_function_of_slab_underside_eV": 3.116, "vacuum_level_change_on_adding_sheet_eV": 0.541, "rigid_work_of_separation_J_per_m2": 1.163, "spacing_between_outer_planes_A": 2.528}, "largest_force_eV_per_A": 0.028, "structure_from_learned_potential": {"cell_A": [[-1.616, 8.4, 0.0], [-11.315, -2.8, 0.0], [0.0, 0.0, 28.788]], "symbols": ["W", "S", "Se", "W", "S", "Se", "W", "S", "Se", "W", "S", "Se", "W", "S", "Se", "W", "S", "Se", "W", "S", "Se", "W", "S", "Se", "W", "S", "Se", "W", "S", "Se", "W", "S", "Se", "Ti", "Ti", "Ti", "Ti", "Ti", "Ti", "Ti", "Ti", "N", "N", "N", "N", "N", "N", "N", "N", "Ti", "Ti", "Ti", "Ti", "Ti", "Ti", "Ti", "Ti", "N", "N", "N", "N", "N", "N", "N", "N", "Ti", "Ti", "Ti", "Ti", "Ti", "Ti", "Ti", "Ti", "N", "N", "N", "N", "N", "N", "N", "N", "Ti", "Ti", "Ti", "Ti", "Ti", "Ti", "Ti", "Ti", "N", "N", "N", "N", "N", "N", "N", "N", "Ti", "Ti", "Ti", "Ti", "Ti", "Ti", "Ti", "Ti", "N", "N", "N", "N", "N", "N", "N", "N", "Ti", "Ti", "Ti", "Ti", "Ti", "Ti", "Ti", "Ti", "N", "N", "N", "N", "N", "N", "N", "N", "Ti", "Ti", "Ti", "Ti", "Ti", "Ti", "Ti", "Ti", "N", "N", "N", "N", "N", "N", "N", "N"], "positions_A": [[-12.793, 6.027, 20.061], [-12.766, 7.91, 18.6], [-12.769, 7.877, 21.788], [-14.395, 8.82, 20.106], [-14.392, 10.611, 18.511], [-14.399, 10.716, 21.752], [-9.568, 6.026, 20.104], [-9.544, 7.848, 18.561], [-9.519, 7.905, 21.778], [-11.148, 8.815, 20.083], [-11.164, 10.66, 18.497], [-11.183, 10.705, 21.747], [-12.795, 11.632, 20.02], [-12.8, 13.545, 18.507], [-12.816, 13.472, 21.766], [-6.33, 6.011, 20.071], [-6.317, 7.822, 18.468], [-6.302, 7.904, 21.726], [-7.924, 8.82, 20.026], [-7.938, 10.732, 18.512], [-7.95, 10.676, 21.753], [-9.566, 11.639, 20.058], [-9.595, 13.523, 18.574], [-9.558, 13.485, 21.787], [-3.083, 6.017, 20.018], [-3.083, 7.888, 18.435], [-3.11, 7.884, 21.717], [-4.704, 8.834, 20.001], [-4.694, 10.768, 18.555], [-4.707, 10.658, 21.77], [-6.323, 11.627, 20.091], [-6.339, 13.454, 18.57], [-6.303, 13.504, 21.763], [-0.845, 4.259, 15.933], [-0.004, -0.068, 15.958], [-3.621, 3.469, 15.952], [-2.81, -0.666, 15.94], [-6.445, 2.756, 15.909], [-5.639, -1.341, 15.922], [-9.314, 2.121, 15.902], [-8.489, -2.165, 15.94], [-8.919, 0.039, 15.928], [-9.688, 4.196, 15.931], [-0.428, 2.104, 15.899], [-1.212, 6.337, 15.928], [-3.235, 1.346, 15.914], [-4.028, 5.621, 15.92], [-6.067, 0.68, 15.923], [-6.842, 4.868, 15.937], [-11.11, 3.859, 14.568], [-10.323, -0.351, 14.617], [-2.637, 5.944, 14.577], [-1.814, 1.752, 14.591], [-5.44, 5.24, 14.61], [-4.646, 1.042, 14.569], [-8.258, 4.556, 14.601], [-7.5, 0.334, 14.597], [-7.877, 2.444, 14.564], [-8.687, 6.645, 14.576], [-10.72, 1.752, 14.56], [-11.514, 5.95, 14.565], [-2.228, 3.847, 14.564], [-3.026, 8.047, 14.544], [-5.04, 3.139, 14.566], [-5.856, 7.344, 14.553], [-8.487, -2.1, 13.028], [-9.295, 2.1, 13.028], [0.0, 0.0, 13.028], [-0.808, 4.2, 13.028], [-2.829, -0.7, 13.028], [-3.637, 3.5, 13.028], [-5.658, -1.4, 13.028], [-6.466, 2.8, 13.028], [-6.87, 4.9, 12.995], [-6.062, 0.7, 12.995], [-9.699, 4.2, 12.995], [-8.891, 0.0, 12.995], [-1.212, 6.3, 12.995], [-0.404, 2.1, 12.995], [-4.041, 5.6, 12.995], [-3.233, 1.4, 12.995], [-7.476, 0.35, 11.494], [-8.284, 4.55, 11.494], [-10.305, -0.35, 11.494], [-11.113, 3.85, 11.494], [-1.819, 1.75, 11.494], [-2.627, 5.95, 11.494], [-4.647, 1.05, 11.494], [-5.456, 5.25, 11.494], [-4.243, -1.05, 11.499], [-5.052, 3.15, 11.499], [-7.072, -1.75, 11.499], [-7.88, 2.45, 11.499], [-9.901, -2.45, 11.499], [-10.709, 1.75, 11.499], [-1.414, -0.35, 11.499], [-2.223, 3.85, 11.499], [-6.466, 2.8, 9.965], [-7.274, 7.0, 9.965], [-9.295, 2.1, 9.965], [-10.103, 6.3, 9.965], [-0.808, 4.2, 9.965], [-1.616, 8.4, 9.965], [-3.637, 3.5, 9.965], [-4.445, 7.7, 9.965], [-3.233, 1.4, 9.996], [-4.041, 5.6, 9.996], [-6.062, 0.7, 9.996], [-6.87, 4.9, 9.996], [-8.891, 0.0, 9.996], [-9.699, 4.2, 9.996], [-0.404, 2.1, 9.996], [-1.212, 6.3, 9.996], [-5.456, 5.25, 8.405], [-4.647, 1.05, 8.405], [-8.284, 4.55, 8.405], [-7.476, 0.35, 8.405], [-11.113, 3.85, 8.405], [-10.305, -0.35, 8.405], [-2.627, 5.95, 8.405], [-1.819, 1.75, 8.405], [-2.223, 3.85, 8.461], [-3.031, 8.05, 8.461], [-5.052, 3.15, 8.461], [-5.86, 7.35, 8.461], [-7.88, 2.45, 8.461], [-8.689, 6.65, 8.461], [-10.709, 1.75, 8.461], [-11.518, 5.95, 8.461], [-2.829, -0.7, 7.148], [-3.637, 3.5, 7.148], [-5.658, -1.4, 7.148], [-6.466, 2.8, 7.148], [-8.487, -2.1, 7.148], [-9.295, 2.1, 7.148], [0.0, 0.0, 7.148], [-0.808, 4.2, 7.148], [-1.212, 6.3, 7.0], [-0.404, 2.1, 7.0], [-4.041, 5.6, 7.0], [-3.233, 1.4, 7.0], [-6.87, 4.9, 7.0], [-6.062, 0.7, 7.0], [-9.699, 4.2, 7.0], [-8.891, 0.0, 7.0]]}, "structure_after_dft": {"cell_A": [[-1.616, 8.4, 0.0], [-11.315, -2.8, 0.0], [0.0, 0.0, 28.788]], "symbols": ["W", "S", "Se", "W", "S", "Se", "W", "S", "Se", "W", "S", "Se", "W", "S", "Se", "W", "S", "Se", "W", "S", "Se", "W", "S", "Se", "W", "S", "Se", "W", "S", "Se", "W", "S", "Se", "Ti", "Ti", "Ti", "Ti", "Ti", "Ti", "Ti", "Ti", "N", "N", "N", "N", "N", "N", "N", "N", "Ti", "Ti", "Ti", "Ti", "Ti", "Ti", "Ti", "Ti", "N", "N", "N", "N", "N", "N", "N", "N", "Ti", "Ti", "Ti", "Ti", "Ti", "Ti", "Ti", "Ti", "N", "N", "N", "N", "N", "N", "N", "N", "Ti", "Ti", "Ti", "Ti", "Ti", "Ti", "Ti", "Ti", "N", "N", "N", "N", "N", "N", "N", "N", "Ti", "Ti", "Ti", "Ti", "Ti", "Ti", "Ti", "Ti", "N", "N", "N", "N", "N", "N", "N", "N", "Ti", "Ti", "Ti", "Ti", "Ti", "Ti", "Ti", "Ti", "N", "N", "N", "N", "N", "N", "N", "N", "Ti", "Ti", "Ti", "Ti", "Ti", "Ti", "Ti", "Ti", "N", "N", "N", "N", "N", "N", "N", "N"], "positions_A": [[-12.807, 6.057, 19.969], [-12.782, 7.954, 18.527], [-12.802, 7.875, 21.739], [-14.434, 8.805, 20.045], [-14.408, 10.603, 18.447], [-14.43, 10.72, 21.672], [-9.601, 6.04, 20.05], [-9.568, 7.872, 18.495], [-9.556, 7.906, 21.749], [-11.175, 8.816, 20.045], [-11.186, 10.67, 18.47], [-11.236, 10.726, 21.69], [-12.83, 11.682, 19.956], [-12.822, 13.578, 18.392], [-12.865, 13.504, 21.707], [-6.375, 6.011, 20.032], [-6.39, 7.823, 18.408], [-6.326, 7.919, 21.67], [-7.97, 8.826, 19.996], [-7.981, 10.741, 18.484], [-7.989, 10.695, 21.722], [-9.596, 11.674, 20.031], [-9.624, 13.538, 18.512], [-9.6, 13.513, 21.766], [-3.123, 5.999, 19.944], [-3.15, 7.887, 18.354], [-3.148, 7.901, 21.604], [-4.762, 8.888, 19.924], [-4.747, 10.809, 18.462], [-4.735, 10.67, 21.736], [-6.347, 11.636, 20.06], [-6.401, 13.454, 18.514], [-6.329, 13.52, 21.724], [-0.858, 4.346, 15.966], [0.014, -0.071, 15.956], [-3.624, 3.52, 15.956], [-2.801, -0.695, 15.938], [-6.458, 2.795, 15.94], [-5.648, -1.33, 15.944], [-9.321, 2.139, 15.939], [-8.488, -2.186, 15.965], [-8.924, 0.036, 15.905], [-9.692, 4.209, 15.938], [-0.415, 2.048, 15.897], [-1.213, 6.335, 15.93], [-3.224, 1.33, 15.897], [-4.023, 5.61, 15.908], [-6.066, 0.672, 15.911], [-6.841, 4.866, 15.924], [-11.106, 3.856, 14.534], [-10.335, -0.341, 14.637], [-2.636, 5.946, 14.534], [-1.808, 1.76, 14.611], [-5.448, 5.24, 14.595], [-4.642, 1.054, 14.584], [-8.263, 4.558, 14.591], [-7.51, 0.339, 14.61], [-7.882, 2.449, 14.565], [-8.688, 6.654, 14.576], [-10.723, 1.754, 14.566], [-11.51, 5.954, 14.564], [-2.228, 3.85, 14.568], [-3.024, 8.05, 14.548], [-5.042, 3.146, 14.57], [-5.857, 7.35, 14.56], [-8.487, -2.1, 13.054], [-9.295, 2.1, 13.054], [0.0, 0.0, 13.054], [-0.808, 4.2, 13.054], [-2.829, -0.7, 13.054], [-3.637, 3.5, 13.054], [-5.658, -1.4, 13.054], [-6.466, 2.8, 13.054], [-6.87, 4.9, 13.006], [-6.062, 0.7, 13.006], [-9.699, 4.2, 13.006], [-8.891, 0.0, 13.006], [-1.212, 6.3, 13.006], [-0.404, 2.1, 13.006], [-4.041, 5.6, 13.006], [-3.233, 1.4, 13.006], [-7.476, 0.35, 11.518], [-8.284, 4.55, 11.518], [-10.305, -0.35, 11.518], [-11.113, 3.85, 11.518], [-1.819, 1.75, 11.518], [-2.627, 5.95, 11.518], [-4.647, 1.05, 11.518], [-5.456, 5.25, 11.518], [-4.243, -1.05, 11.52], [-5.052, 3.15, 11.52], [-7.072, -1.75, 11.52], [-7.88, 2.45, 11.52], [-9.901, -2.45, 11.52], [-10.709, 1.75, 11.52], [-1.414, -0.35, 11.52], [-2.223, 3.85, 11.52], [-6.466, 2.8, 9.998], [-7.274, 7.0, 9.998], [-9.295, 2.1, 9.998], [-10.103, 6.3, 9.998], [-0.808, 4.2, 9.998], [-1.616, 8.4, 9.998], [-3.637, 3.5, 9.998], [-4.445, 7.7, 9.998], [-3.233, 1.4, 10.021], [-4.041, 5.6, 10.021], [-6.062, 0.7, 10.021], [-6.87, 4.9, 10.021], [-8.891, 0.0, 10.021], [-9.699, 4.2, 10.021], [-0.404, 2.1, 10.021], [-1.212, 6.3, 10.021], [-5.456, 5.25, 8.44], [-4.647, 1.05, 8.44], [-8.284, 4.55, 8.44], [-7.476, 0.35, 8.44], [-11.113, 3.85, 8.44], [-10.305, -0.35, 8.44], [-2.627, 5.95, 8.44], [-1.819, 1.75, 8.44], [-2.223, 3.85, 8.494], [-3.031, 8.05, 8.494], [-5.052, 3.15, 8.494], [-5.86, 7.35, 8.494], [-7.88, 2.45, 8.494], [-8.689, 6.65, 8.494], [-10.709, 1.75, 8.494], [-11.518, 5.95, 8.494], [-2.829, -0.7, 7.162], [-3.637, 3.5, 7.162], [-5.658, -1.4, 7.162], [-6.466, 2.8, 7.162], [-8.487, -2.1, 7.162], [-9.295, 2.1, 7.162], [0.0, 0.0, 7.162], [-0.808, 4.2, 7.162], [-1.212, 6.3, 7.047], [-0.404, 2.1, 7.047], [-4.041, 5.6, 7.047], [-3.233, 1.4, 7.047], [-6.87, 4.9, 7.047], [-6.062, 0.7, 7.047], [-9.699, 4.2, 7.047], [-8.891, 0.0, 7.047]]}}], "notes_on_the_results": {"notes": ["the sheet is polar, so its ionisation energy and affinity are those of the side that faces the contact; on the free sheet's far side the vacuum level differs from that side's by −0.71 eV, in r²SCAN", "the sheet is chemically bound, by over 1 J/m², so mixed states may lie in its gap, and the barriers only say where the free sheet's edges would lie"]}, "run_times": ["starting structure from the learned potential PET-MAD, 2 runs (129 to 145 atoms): 54 to 60 s each on 16 vCPUs (Intel Xeon).", "r²SCAN+rVV10 relaxation in our DFT code, 2 runs (129 to 145 atoms): 409 to 875 s each on 60 vCPUs (AMD EPYC, Intel Xeon).", "r²SCAN+rVV10 single point in our DFT code, 2 runs (129 to 145 atoms): 313 to 373 s each on 60 vCPUs (AMD EPYC).", "r²SCAN+rVV10 single points on the whole and its two parts in our DFT code, 2 runs (129 to 145 atoms): 128 to 405 s each on 60 vCPUs (AMD EPYC)."]}